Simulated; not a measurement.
{"title": "H₂O breaking the Si–N back bond (to *N) of (*N)₂(*NH)Si(OH), with a second H₂O as the proton's relay, on amorphous Si₃N₄ with 4.3 NH₂ and 4.3 NH per nm², at site 2", "sort": "cleavage of a back bond", "process": "chemical etching, by neutral molecules or atoms in a vacuum, with no ions, light or solvent", "equation": "(*N)₂(*NH)Si(OH) + H₂O(g) + H₂O(g) → (*N)(*NH)Si(OH)₂ + *NH + H₂O(g)", "notation": "A star marks an atom that is bound to the rest of the solid, a dot a dangling bond, and (g) one molecule or atom in the gas.", "surface": "amorphous Si₃N₄ with 4.3 NH₂ and 4.3 NH per nm². On the reacting Si atom, OH took the place of NH₂. The values are those of this slab's site 2 alone, and a glass's other sites can differ widely, even with the same formula.", "molecules": ["H₂O, water"], "series": [{"series": "A molecule breaks one of a surface atom's bonds (the etchant: H₂O; the surface: amorphous Si₃N₄ with 4.3 NH₂ and 4.3 NH per nm²; the site: 2; the bond: to *N (a back bond); the atom's end groups: (OH); the atom's bonds to the solid: 3)", "what_changes": "the proton's relay", "here": "H₂O"}, {"series": "A molecule breaks one of a surface atom's bonds (the etchant: H₂O; the proton's relay: H₂O; the surface: amorphous Si₃N₄ with 4.3 NH₂ and 4.3 NH per nm²; the site: 2; the atom's end groups: (OH); the atom's bonds to the solid: 3; the kind of bond: one to the solid)", "what_changes": "the bond", "here": "to *N (a back bond)"}, {"series": "A molecule breaks one of a surface atom's bonds (the etchant: H₂O; the proton's relay: H₂O; the atom's end groups: (OH); the atom's bonds to the solid: 3; the kind of bond: one to the solid)", "what_changes": "the surface and its site, and where an atom has unlike bonds the one that breaks", "here": "amorphous Si₃N₄ with 4.3 NH₂ and 4.3 NH per nm²; site 2; (*N)₂(*NH)Si(OH); bond to *N (a back bond)"}, {"series": "A molecule breaks one of a surface atom's bonds (the etchant: H₂O; the proton's relay: H₂O; the surface: amorphous Si₃N₄ with 4.3 NH₂ and 4.3 NH per nm²; the site: 2; the atom's end groups at first: (OH); the kind of bond: one to the solid; the earlier steps' gas: H₂O)", "what_changes": "the number of earlier steps on that atom, and where an atom has unlike bonds the one that breaks", "here": "0, (*N)₂(*NH)Si(OH), bond to *N (a back bond)"}], "method": {"slab": "The slab was cut from a glass that learned NEP potentials quenched from the melt, and that r²SCAN+rVV10 relaxed to zero stress. Its lower part is held, and the cut bonds there are capped with H. The learned PET-MAD-S 1.6 annealed both the glass and the slab's top, and r²SCAN+rVV10 then chose among several forms. For this record DFT relaxed all but the 39 held atoms of the slab's 104 (Si₃₁N₄₅H₂₇O), in a periodic cell of 10.73 by 10.87 Å at 87° (1.16 nm²) that is 22.5 Å high. The cell's sides and the held atoms' places were set beforehand, with our DFT code, another plane-wave PAW code.", "dft": "Plane-wave PAW DFT in VASP 6.6.1, with a cutoff of 500 eV, the Γ point alone, Gaussian smearing of 0.01 eV and a dipole correction. Each gas is one molecule in a box, at the same cutoff. The PAW datasets are VASP's H_GW, N_GW_new, O_GW_new and Si, whose projectors are applied in real space on slabs. Structures were converged on r²SCAN+rVV10's own forces, to 0.03 eV/Å unless a doubt says otherwise, by our optimiser, in which a learned potential only chooses the next point. Each energy is then a single point from a fresh start, with its total moment held at a whole number. Where a closed shell on a slab had orbitals that polarise easily, or a narrow gap, a start with opposed moments was tried too, and a triplet if that won, if the gap was narrow or, in r²SCAN+rVV10, if one atom had filled and empty levels close together. A molecule with a small gap was tried at other total moments. Other methods began from r²SCAN+rVV10's moments, and on a slab kept an open shell's total. The lowest state is given, and that search can miss a lower one. The values in HSE06-D3(BJ), rev-vdW-DF2 and RPBE are such single points on r²SCAN+rVV10's structures, and not those methods' own minima or saddles. RPBE has no dispersion term, so can put a state that dispersion binds, as it does a large adsorbed molecule, far too high. Short launches in RPBE start each run, seed its spins, and print the charges of r²SCAN+rVV10's orbitals, which they then hold still. Their energies and forces, of which VASP can warn, aren't used. HSE06's exact exchange is on VASP's coarser grid (PRECFOCK = Fast), which by an estimate puts about 1% of such cases off by 0.02 to 0.05 eV, or over 10% of a small value.", "search": "Paths were searched with the potential PET-MAD (PET-MAD-S 1.6, learned from r²SCAN without spin), with D3(BJ) added. From 2 choices of reacting atoms it relaxed 240 poses with the bonds half made, tried to climb from 48 of them to saddles, and drove the bonds from 78 other starts, and found 0 paths. A path, or another reaction altogether, may exist. Beside those counts, a second search from 40 new starts, with another learned potential, offered DFT no further path. The lowest product was also sought by a second search, from new starts.", "zero_point_terms": "They are harmonic, from the vibrations of 15 atoms at and around the reacting bonds, with all the others held. DFT's are from central differences of 0.03 Å, which soften the turning of an X–H, so that a free H₂'s or HF's reads up to about 200i cm⁻¹. "}, "known_errors": ["Where 17 saddles from the same search were set against experiments, mostly for small molecules on silicon and metals, r²SCAN+rVV10's energy from the gas was off by 0.38 eV on average (70% of their mean size), and too low in 16. Against seven measured activation energies of eliminations from silanes, halodisilanes and germanes in the gas, r²SCAN+rVV10 with zero-point terms was off by 0.18 eV on average (8%), and missed our mark on the changes between like reactions (0.28 eV off, or about 100% of their mean size). On those molecules ωB97M-V (7%) and CCSD(T) (5%) met our marks. The highest step of one atom's removal didn't predict the measured activation energies of eight whole etches of Si and SiO₂, and missed our mark. Three of those, all by halogens or their atoms, had a stage for which no path to a stable product was found, and the other five were off by 0.8 eV on average (about 80%). These checks, and any counts of repeated searches, are from calculations in our DFT code, another code. The quickest 26 of 28 steps that were searched afresh in both codes had the same sort of outcome, though in one a search found only a part of the path. Their r²SCAN+rVV10 barriers and other energies differed by a mean 0.018 eV (under 2%), and by at most 0.05 eV but for two reaction energies (0.13 and 0.28 eV), whose searches probably found different products. The other 2 weren't compared.", "In a random 44 steps with a whole barrier, a harder search from another seed moved that by a mean 0.04 eV (3%), and lowered no highest saddle by over 0.05 eV, but in two it found only a barrier 0.3 or 0.5 eV (5 or 48%) higher. Of eight with a partial or stray path, it lowered one by 1.05 eV (75% of those barriers' mean). Of 11 with no barrier, it gave a saddle in one. ", "Energies are electronic ones, extrapolated to no smearing, with no zero-point, thermal or entropy terms and no spin–orbit coupling. They hold for this slab and coverage, and the slab's size wasn't varied for this case."], "doubts": ["This is one patch of 1.2 nm² of one glass, whose sites differ from each other and from other patches'. Its top has tetrahedra that share an edge, which may be unusually reactive."], "reacting_bonds": {"mechanism_searched": "The reacting Si atom gains OH, and the N atom from which it parts gains H. The proton goes by way of a second H₂O, which takes it and gives up one of its own.", "where_the_product's_search_began": "by a relay", "bonds_to_form": ["Si62–O105", "O108–H106", "N48–H109"], "bonds_to_break": ["O105–H106", "O108–H109", "Si62–N48"]}, "outcome": "No path for this step was found, so the barrier is unknown. The search ended thus: “The search with the potential found no path.” The product is the lowest that a separate search with the potential found, relaxed by DFT.", "values": [{"quantity": "barrier", "definition": "No path was found.", "eV": null}, {"quantity": "reaction energy", "definition": "The energy of the products apart less that of the reactants apart. It's negative where the step releases energy.", "eV": {"r²SCAN+rVV10": -1.88, "HSE06-D3(BJ)": -1.77, "rev-vdW-DF2": -1.57, "RPBE": -1.25}, "agreement": "The slab's 3 methods with dispersion agree on the sign, and span 0.31 eV, or 16% of r²SCAN+rVV10's value. RPBE, without dispersion, has the same sign as r²SCAN+rVV10.", "zero_point_term_to_add_eV": {"r²SCAN+rVV10": 0.13}}], "states": {"about": "All of these are r²SCAN+rVV10's, unless a key names another method. An atom's number is its place in the cell, and a bonded neighbour is any atom within about 1.3 times the sum of the covalent radii, which at a saddle can be a mere contact. Stiff vibrations are the harmonic ones above 1300 cm⁻¹, of the atoms around the reacting bonds alone. A slab's gap and edges are those of the whole thin slab at its k-points, surface states and underside included, so they aren't the material's own. Where a molecule has no bound empty level, its LUMO is a state of its box. The dipole is the whole cell's, and is positive where its positive end is on top. Bader's charges are from VASP's smooth valence density, in basins that critic2 found, and in tests lay up to 0.23 e from those of our DFT code (about 6% of Si's, and 10% of H's). ", "in_order": [{"state": "the surface before the step", "is": "a minimum", "lengths_Å": {"Si62–N48": 1.86}, "stiff_vibrations_per_cm": [3394, 3546], "bonded_neighbours_Å": {"N48": "Si31 1.73, Si62 1.86, Si61 1.86", "Si62": "O103 1.64, N68 1.71, N56 1.79, N48 1.86"}, "bader_charges_e": {"N48": -2.25, "Si62": 3.09}, "gap_eV": {"r²SCAN+rVV10": 3.83, "HSE06-D3(BJ)": 4.48}, "band_edges_from_the_vacuum_eV": {"r²SCAN+rVV10": {"highest_filled": -4.71, "lowest_empty": -0.88}, "HSE06-D3(BJ)": {"highest_filled": -5.36, "lowest_empty": -0.88}}, "dipole_e_Å": 0.36}, {"state": "the first arriving gas", "is": "a molecule of H₂O", "lengths_Å": {"O105–H106": 0.96}, "stiff_vibrations_per_cm": [1629, 3778, 3882], "bonded_neighbours_Å": {"O105": "H106 0.96, H107 0.96", "H106": "O105 0.96"}, "bader_charges_e": {"O105": -1.25, "H106": 0.62}, "homo_lumo_gap_eV": {"r²SCAN+rVV10": 7.19, "HSE06-D3(BJ)": 7.95}}, {"state": "the second arriving gas", "is": "a molecule of H₂O", "lengths_Å": {"O108–H109": 0.96}, "stiff_vibrations_per_cm": [1629, 3778, 3882], "bonded_neighbours_Å": {"O108": "H109 0.96, H110 0.96", "H109": "O108 0.96"}, "bader_charges_e": {"O108": -1.25, "H109": 0.62}, "homo_lumo_gap_eV": {"r²SCAN+rVV10": 7.19, "HSE06-D3(BJ)": 7.95}}, {"state": "the surface after the step", "is": "a minimum", "lengths_Å": {"Si62–O105": 1.66, "N48–H109": 1.02, "Si62–N48": 3.35}, "stiff_vibrations_per_cm": [3094, 3472, 3495, 3827], "bonded_neighbours_Å": {"N48": "H109 1.02, Si31 1.72, Si61 1.75", "Si62": "O103 1.64, O105 1.66, N56 1.71, N68 1.72", "O105": "H107 0.96, Si62 1.66", "H109": "N48 1.02"}, "bader_charges_e": {"N48": -1.98, "Si62": 3.17, "O105": -1.47, "H109": 0.45}, "gap_eV": {"r²SCAN+rVV10": 3.84, "HSE06-D3(BJ)": 4.42}, "band_edges_from_the_vacuum_eV": {"r²SCAN+rVV10": {"highest_filled": -4.63, "lowest_empty": -0.79}, "HSE06-D3(BJ)": {"highest_filled": -5.29, "lowest_empty": -0.87}}, "dipole_e_Å": 0.42}, {"state": "the leaving gas", "is": "a molecule of H₂O", "lengths_Å": {"O108–H106": 0.96}, "stiff_vibrations_per_cm": [1629, 3778, 3882], "bonded_neighbours_Å": {"H106": "O108 0.96", "O108": "H110 0.96, H106 0.96"}, "bader_charges_e": {"H106": 0.61, "O108": -1.21}, "homo_lumo_gap_eV": {"r²SCAN+rVV10": 7.2, "HSE06-D3(BJ)": 7.95}}]}, "structures": {"about": "Positions in Å of the reacting groups and the atoms that hold them, with the vacuum along +z. The minima and saddles are r²SCAN+rVV10's. The slab is periodic in its plane, so two bonded atoms may be printed a cell apart.", "the surface before the step": "Si31 7.50 3.03 9.82; N48 7.80 2.43 11.42; N56 4.74 1.27 12.23; Si61 9.43 2.76 12.26; Si62 6.44 1.77 12.51; N68 7.37 0.40 12.90; O103 6.25 2.85 13.73", "the surface after the step": "Si31 7.53 3.03 9.78; N48 8.08 2.53 11.33; N56 4.54 1.17 12.39; Si61 9.54 2.79 12.26; Si62 5.86 1.20 13.47; N68 7.28 0.38 12.95; O103 6.16 2.77 13.82; O105 5.48 0.35 14.84; H107 4.70 0.65 15.31; H109 7.32 2.60 12.00"}, "run_times": ["relaxations with the learned potential PET-MAD and D3(BJ) (104 atoms): 99 s on 8 vCPUs (AMD EPYC).", "r²SCAN+rVV10 relaxation in VASP, with the learned potential PET-MAD choosing the steps, 10 runs (104 to 107 atoms): 187 to 306 s each on 32 vCPUs (AMD EPYC, Intel Xeon).", "r²SCAN+rVV10 single point in VASP, after a rough start in RPBE, 10 runs (104 to 107 atoms): 153 to 271 s each on 32 vCPUs (AMD EPYC, Intel Xeon).", "search for the lowest product with the learned potential PET-MAD and D3(BJ), 2 runs (107 to 110 atoms): 520 to 808 s each on 16 vCPUs (AMD EPYC).", "search for the step's paths with the learned potential PET-MAD and D3(BJ), 2 runs (110 atoms): 12,006 to 17,990 s each on 16 vCPUs (AMD EPYC, Intel Xeon).", "starts for a second search with the learned potential PET-MAD and D3(BJ), 2 runs (110 atoms): 331 to 489 s each on 8 vCPUs (Intel Xeon).", "searches for saddles and their ends with a learned potential, and not DFT, 2 runs (110 atoms): 256 to 338 s each on one shared H100.", "r²SCAN+rVV10 relaxation of a molecule in VASP, with the learned potential PET-MAD choosing the steps, 2 runs (3 atoms): 79 to 157 s each on 8 vCPUs (AMD EPYC).", "r²SCAN+rVV10 single point of a molecule in VASP, after a rough start in RPBE, 2 runs (3 atoms): 91 to 118 s each on 8 vCPUs (AMD EPYC).", "first guesses at the step's saddles with the learned potential PET-MAD and D3(BJ) (107 atoms): 276 s on 16 vCPUs (Intel Xeon).", "relaxations with a learned potential, and not DFT (107 atoms): 36 s on one shared H100.", "checks of the proposed structures with the learned potential PET-MAD and D3(BJ) (107 atoms): 31 s on 8 vCPUs (Intel Xeon).", "rev-vdW-DF2 single point of a molecule in VASP, after a rough start in RPBE, 2 runs (3 atoms): 38 to 56 s each on 8 vCPUs (AMD EPYC, Intel Xeon).", "RPBE single point of a molecule in VASP, after a rough start in RPBE, 2 runs (3 atoms): 15 to 19 s each on 8 vCPUs (AMD EPYC, Intel Xeon).", "HSE06-D3(BJ) single point of a molecule in VASP, after a rough start in RPBE, 2 runs (3 atoms): 24 to 25 s each on 8 vCPUs (AMD EPYC, Intel Xeon).", "rev-vdW-DF2 single point in VASP, after a rough start in RPBE, 2 runs (104 to 107 atoms): 106 to 148 s each on 16 vCPUs (AMD EPYC, Intel Xeon).", "RPBE single point in VASP, after a rough start in RPBE, 2 runs (104 to 107 atoms): 86 to 97 s each on 16 vCPUs (AMD EPYC).", "HSE06-D3(BJ) single point in VASP, after a rough start in RPBE, 2 runs (104 to 107 atoms): 137 to 168 s each on 32 vCPUs (AMD EPYC).", "r²SCAN+rVV10 force constants by finite differences in VASP, 2 runs (104 to 107 atoms): 2,728 to 2,785 s each on 32 vCPUs (AMD EPYC, Intel Xeon).", "r²SCAN+rVV10 force constants by finite differences in VASP, 2 runs (3 atoms): 425 to 605 s each on 8 vCPUs (AMD EPYC, Intel Xeon)."]}